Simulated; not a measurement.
{"fragment": "Al(CH3)2Cl2", "formula": "AlC2H6Cl2", "face": "RhAl(110)", "about": "Part of a network of reactions for the thermal atomic layer deposition of RhAl on itself. The slab was cut from the crystal at rev-vdW-DF2's lattice (a = 2.990 Å), and is 6.4 Å thick, with its lowest 50% of atoms held and Al and Rh outermost. In rev-vdW-DF2 it had the lowest surface energy of 8 endings of 5 low-index faces that aren't polar, each in its smallest cell, at chemical potentials midway between those of the film's equilibria with its two neighbouring solids. In rev-vdW-DF2's tests of this slab with Cl, CO and an adatom, a finer k-mesh than the energies' moved an energy of adsorption by up to 0.04 eV (2.3%), a wider cell (where the site was the same) by 0.009 eV (0.5%), and more held layers by 0.06 eV (3.7%), where the percentages are of those energies' mean size.", "method": "Plane-wave PAW DFT. rev-vdW-DF2 made the structures and vibrations, from starts that learned potentials proposed, and r²SCAN+rVV10, optB88-vdW and RPBE are single points on those structures. optB88-vdW is close kin to rev-vdW-DF2, so their agreement shows little, and RPBE has no dispersion, so it binds large fragments too weakly. A star marks what is adsorbed. Each fragment is alone in its cell on a clean face, where a film that grows is crowded and rough. Energies are electronic, with no zero-point energy unless they say so. The slab is Al32Rh32, with its lowest 32 atoms held, in a cell of 1.01 nm² by 25 Å, with a dipole correction. Its k-mesh is 2×2 shifted for structures and 3×3 for energies, which are extrapolated from a Gaussian smearing of 0.2 eV. Each energy had a search for lower electronic states. rev-vdW-DF2's also tested for a magnet, and the other methods have spin only where it found one. Free molecules and solids were relaxed in rev-vdW-DF2 too, in cells and meshes of their own, and each method has one cutoff for them and the slab. Atoms count as bonded within 1.22 times the sum of their covalent radii plus 0.1 Å, and hollows of different stacking aren't told apart. Wavenumbers are with the slab held still, so by the reduced mass the stretch of a bond to one of its atoms is too low, by up to about half where that atom is much the lighter.", "search": "The learned potential PET-MAD relaxed 112 starts, which were made by docking it at random sites. It then tried 96 changes to the lowest. Another learned potential relaxed 144 more starts. DFT relaxed 5 of the proposed structures.", "known_errors": ["Against 9 binding energies of H, O and small molecules on Ru, Rh and Ir, derived from measurements, the mean absolute error was 0.33 eV (29% of the mean size) in rev-vdW-DF2, 0.49 (43%) in r²SCAN+rVV10, 0.33 (29%) in optB88-vdW and 0.29 (25%) in RPBE. In rev-vdW-DF2, all of them were too strong. RPBE's error is mostly that of NH₃ and two alkanes, which it binds too weakly or not at all. In rev-vdW-DF2, 7 differences between them of over 0.2 eV (0.61 on average) were 25% off, and 100% had the right sign. So rev-vdW-DF2 missed our pass mark (0.2 eV and 25%, with differences under 50% off and 85% right in sign). Trends between faces are barely tested. No measured case had a halogen, a precursor or a large ligand, or was on Mo or a compound.", "In all 26 whole reactions that were checked against tabulated enthalpies (of metal halides, carbonyls and RuO₄), all four methods put the way from the gaseous precursor to the film too far uphill, by a mean 1.6 to 1.9 eV a molecule (47% to 57% of the mean size). Their spread doesn't show this error, and how it's shared among the steps is unknown.", "A random 75 early fragments were searched again, about three times as hard and from another seed. In rev-vdW-DF2 that found a state over 0.1 eV lower (3% of a mean formation energy) in 6 of them, by at most 0.8 eV. The larger ones among them had had about 50 to 65 starts on PET-MAD, where later ones have 112."], "first_starts_that_became_something_else_on_PET-MAD": {"Al(CH3)2Cl* + Cl*": 60, "Al(CH3)2* + 2 Cl*": 10, "Al(CH3)Cl2* + CH3*": 1, "Al(CH3)Cl* + CH3* + Cl*": 1}, "formation_energy_eV": {"reaction": "Al(solid) + 2 CH4(g) + 2 HCl(g) → Al(CH3)2Cl2* + 2 H2(g)", "rev-vdW-DF2": -2.31, "r²SCAN+rVV10": -2.53, "optB88-vdW": -2.65, "RPBE": -0.92, "range": "1.73 eV, 82% of their mean size (0.34 eV without RPBE)", "signs": "agree"}, "in_rev-vdW-DF2": {"bonded": "Cl to 1 Rh (×2)", "bonds_to_the_slab_Å": {"Cl10–Rh(s)": [2.52], "Cl11–Rh(s)": [2.52]}, "own_bonds_Å": {"Al1–C2": 1.97, "Al1–C6": 1.96, "Al1–Cl10": 2.29, "Al1–Cl11": 2.29}, "bader_charge_e": -0.6, "bader_charges_e": {"Al1": 2.3, "C2": -0.73, "C6": -0.71, "Cl10": -0.71, "Cl11": -0.71}, "work_function_eV": {"clean": 5.05, "with_it": 5.21}, "d_band_centre_of_the_bonded_atoms_when_clean_eV": -1.61, "largest_move_of_a_slab_atom_Å": 0.09, "wavenumbers_cm-1": "30 39 44 62 72 96 104 110 145 150 176 202 204 315 316 556 580 610 676 681 690 1181 1182 1385 1396 1402 1404 2902 2930 2969 2972 3003 3013", "poses_and_their_eV_above_it_on_the_structures_mesh": [["Cl to 1 Rh (×2)", 0.0], ["Cl to 1 Rh; Cl to 1 Al", 0.08], ["Cl to 1 Al; Cl to 1 Rh", 0.08], ["Al to 1 Al and 2 Rh; C to 1 Al and 1 Rh; H to 1 Al; Cl to 1 Rh; Cl to 1 Al and 1 Rh", 0.15]], "structure_Å": "Al1 0.00 0.00 3.54; C2 -1.59 1.13 3.28; H3 -1.39 2.09 2.77; H4 -1.99 1.38 4.28; H5 -2.42 0.63 2.73; C6 0.70 -0.50 5.29; H7 0.98 0.39 5.88; H8 1.60 -1.13 5.21; H9 -0.05 -1.06 5.88; Cl10 1.77 0.92 2.40; Cl11 -0.28 -1.97 2.40; Rh(s) 1.45 0.83 -0.10; Rh(s) -0.30 -1.64 -0.10"}, "run_times": ["a search for a fragment's poses with the learned potential PET-MAD (75 atoms): 365 s on 16 vCPUs (AMD EPYC).", "relaxations with a learned potential, and not DFT (75 atoms): 25 s on one shared H100.", "rev-vdW-DF2 relaxation of a slab, 6 runs (64 to 75 atoms): 21 to 135 s each on 16 vCPUs (AMD EPYC).", "rev-vdW-DF2 single point on a slab, with a search for lower electronic states, 4 runs (64 to 75 atoms): 12 to 771 s each on 16 vCPUs (AMD EPYC, Intel Xeon).", "r²SCAN+rVV10 single point on a slab, with a search for lower electronic states, 2 runs (64 to 75 atoms): 72 to 322 s each on 16 vCPUs (AMD EPYC, Intel Xeon).", "optB88-vdW single point on a slab, with a search for lower electronic states, 2 runs (64 to 75 atoms): 21 to 39 s each on 16 vCPUs (AMD EPYC).", "RPBE single point on a slab, with a search for lower electronic states, 2 runs (64 to 75 atoms): 18 to 25 s each on 16 vCPUs (AMD EPYC).", "rev-vdW-DF2 force constants of an adsorbate by finite differences in the DFT code, 2 runs (75 atoms): 266 to 1,065 s each on 16 vCPUs (AMD EPYC, Intel Xeon)."]}